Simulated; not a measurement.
{"formula": "Zn2SnO4", "space_group": "P4_122", "property": "point defect", "of": {"defect": "Cl on O's site", "site": ["O", "8d", 0.0102, 0.2554, 0.7561]}, "method": {"name": "HSE06 supercell at one k-point, with the atoms relaxed from where r²SCAN left them after a search in PBEsol, and corrected for its size, with r²SCAN's changes of energy in a larger supercell of 280 atoms", "program": "VASP 6.6.1, with our DFT code for the band gap and the permittivities, and pydefect 0.10.1 for the correction", "known_error": "Twenty donors' levels were 0.13 eV from measured ones on average, but the eight deeper than 0.1 eV were 0.3 off and the worst 1.2; those tests had no larger supercell and no relaxation in the hybrid."}, "notes": ["Only the nearest neighbours are listed, so longer bonds may be left out. An element's sites are numbered in the order in which the structure lists them.", "The remaining notes are on the crystal's structure and ground state.", "The gap of an oxide of Zn, Cd, In or tetravalent Sn in r²SCAN is often half the real one."], "caution": "Some of these results are doubtful; see the notes after them.", "values": {"host_band_gap_eV": 3.32, "stable_charges": [1, 0], "transition_levels": [{"charges": "+1/0", "above_valence_band_eV": 3.29, "below_conduction_band_eV": 0.03, "kind": "shallow donor"}]}, "structure": {"cell": {"a": 6.133, "c": 8.615}, "sites": [["Zn", "4a", 0, 0.2249, 0], ["Zn", "4c", 0.2538, 0.2538, 0.375], ["Sn", "4b", 0.5, 0.234, 0], ["O", "8d", 0.0102, 0.2554, 0.7561], ["O", "8d", 0.2574, 0.4776, 0.9901]], "relaxed_in": "r²SCAN", "starting_structure": "a calculated one from the Alexandria database"}, "ground_state": {"method": "r²SCAN", "program": "our DFT code", "energy_above_hull_meV_per_atom": 8, "magnetic_order": "none"}, "notes_on_the_results": {"notes": ["Charges from +1 to −1 were calculated, in a supercell of 112 atoms whose images lie 12.2 Å apart. There, at one mean-value k-point, away from Γ, VASP relaxed 24 defect structures with PBEsol, and then, with r²SCAN, the best at each charge that the defect held. A relaxation stops, often at its first step in the second functional, once it is predicted to gain under 4 meV more in the first or 8 meV in the second, and that gain is counted. One that runs out of steps may have up to 50 meV left. The size correction (after Kumagai and Oba) uses a static permittivity of 11.0. Each of two sites of O had its own search through the charges. The numbers here are for the site O1, on which the defect costs least in r²SCAN, to within 0.05 eV, at a charge of +1.", "VASP then relaxed the perfect cell and two of the defect's structures in HSE06, on the same lattice. The perfect cell's atoms moved by up to 0.02 Å, which gained 0.13 eV, and the defect's structures were given the same moves beforehand. The valence-band top is the perfect cell's highest level, moved by r²SCAN's step from its k-point to the true top. The gap of 3.32 eV is HSE06's by our DFT code on r²SCAN's structure, plus the 0.06 eV by which relaxing widened it at the cell's k-point. These values leave out spin–orbit coupling, which hardly changes the ground state's gap.", "With r²SCAN, VASP also relaxed the states that are stable or nearly so in a larger supercell, of 280 atoms whose images lie 16.2 Å apart, and corrected them likewise. That changed their energies by −0.03 eV at +1. HSE06 wasn't run in that cell, and its energies at those charges are given the same changes.", "As the Fermi level rises through the gap, the defect's charge goes from +1 to 0. (+1/0) is shallow: no deeper state of its electron was found, and a hydrogen-like model with a calculated band mass of 0.25 free-electron masses binds it by roughly 0.028 eV. No negative state was found to be stable in the gap.", "Counting from the valence-band top, the study from r²SCAN's energies, in HSE06's gap of 3.26 eV on r²SCAN's structure, has (+1/0) shallow, about 0.028 eV from the conduction-band bottom by a hydrogen-like model.", "At a charge of +1, it has 3 Zn at 2.36 to 2.47 Å and 1 Sn at 2.47 Å, where O had 3 Zn at 1.98 to 2.12 Å and 1 Sn at 2.03 Å, and lies 0.3 Å off the site.", "In HSE06 some of the charge is in a band at a charge of 0, so that state is left out.", "The defect's own relaxation in HSE06 gained 0.02 eV at +1.", "At a charge of −1 the extra electrons spread widely from each of the search's usual starting structures that settled in PBEsol, whose conduction band lies too low. So four distorted starting structures were relaxed again at a k-point where that band lies 0.85 eV higher. None gave a settled structure with those electrons localised in the gap. A DX centre isn't ruled out.", "The levels on the other site are only for information, and are from r²SCAN's energies in the first supercell, counted from HSE06's valence-band top. On O2 it costs 0.47 eV more in mid-gap, and has (+1/0) shallow, about 0.028 eV from the conduction-band bottom by a hydrogen-like model.", "These further numbers aren't settled. A state at a charge of 0 isn't counted, since some of the charge is in a band. If it is counted, then by HSE06's own states, at +1 and 0, (+1/0) lies 0.43 eV inside the conduction band. The energy of so spread an electron depends on the cell. At its one k-point, the perfect crystal's lowest empty level lies 0.65 eV above the conduction-band bottom, and the electron gains up to 0.10 eV by exchange with itself.", "A shallow level's depth isn't the hybrid's own, since the model takes its mass and permittivity from the study in r²SCAN. HSE06 often makes so wide a gap too narrow, by a few tenths of an eV or, in the widest, by over 2 eV, so levels may lie further from one edge or both than is given, and one just inside the true gap may be missed."]}, "run_times": {"this_property": ["Our DFT code, HSE06 single point with band energies (28 atoms, 32 k-points, bands at 2 k-points): 2.3 min on 16 vCPUs (AMD EPYC).", "Our DFT code, r²SCAN single point with band energies (28 atoms, 64 k-points, bands at 4 k-points): 20 s on 4 vCPUs (AMD EPYC).", "Our DFT code, r²SCAN DFPT Γ-point phonons, permittivity and Born charges with their ground state (28 atoms, 54 k-points, further k-points of its own for the field's response): 2.7 min on 16 vCPUs (AMD EPYC).", "pydefect, finite-size charge corrections, 27 runs: 2 to 4 s each on 4 vCPUs, summing to 67 s.", "Its runs, timed or not, include those on the perfect crystal, and the semilocal search for the defect's structures."]}}